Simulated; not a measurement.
{"formula": "Ag3SCl", "space_group": "P2_1", "property": "band gap", "method": {"name": "HSE06, without phonons or spin–orbit coupling, but for the values that name the coupling", "program": "dft", "known_error": "In our tests on 80 compounds of Cu or Ag, HSE06 missed the measured gap by 0.35 eV on average, and was usually too narrow."}, "notes": ["Coordinates of k are in the reciprocal axes of the conventional cell."], "values": {"band_gap_eV": 1.37, "gap_type": "indirect", "valence_top_at": "zone-boundary point k = (0, 0.5, 0)", "conduction_bottom_at": "Γ", "least_direct_gap_eV": 1.64, "least_direct_gap_at": "Γ", "band_gap_with_spin_orbit_eV": 1.34}, "structure": {"cell": {"a": 4.382, "b": 4.826, "c": 10.259, "beta": 90.15}, "sites": [["Ag", "2a", 0.137, 0, 0.4487], ["Ag", "2a", 0.1808, 0.7009, 0.866], ["Ag", "2a", 0.3426, 0.1972, 0.7121], ["S", "2a", 0.3484, 0.6981, 0.6371], ["Cl", "2a", 0.1992, 0.6959, 0.1092]], "relaxed_in": "r²SCAN", "starting_structure": "a calculated one from the Alexandria database"}, "ground_state": {"method": "r²SCAN", "program": "dft", "energy_above_hull_meV_per_atom": 15, "band_gap_eV": 0.72, "magnetic_order": "none"}, "notes_on_the_results": {"notes": ["The gap with spin–orbit coupling is HSE06's, less the 0.03 eV that the coupling takes from the gap in r²SCAN on this structure."]}, "run_times": {"this_property": ["HSE06 single point with band energies (10 atoms, 64 k-points, bands at 2 k-points): 26 s on 16 vCPUs (AMD EPYC).", "r²SCAN+SOC single point with band energies (10 atoms, 64 k-points, with a search for the band edges over many further k-points): 72 s on 16 vCPUs (Intel Xeon).", "Together these used 26 vCPU-minutes.", "Of these, the runs added for a study of the band edges with spin–orbit coupling (methods run: r²SCAN+SOC) used 19 vCPU-minutes.", "A calculation may also rest on runs that weren't added for it."]}}